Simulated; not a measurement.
{"formula": "Mg3Pd3AgZn2", "space_group": "P-62m", "property": "orbital make-up of the electronic states", "method": {"name": "r²SCAN, with Löwdin's projections of the states", "program": "our DFT code", "known_error": "In our tests on 61 crystals, our DFT code and VASP agreed within 0.05 eV on a centre and 1 point on a share nine times in ten, but another choice of orbitals often changes a share by 10 to 60% of itself, and typically moves a centre by 0.1 eV, or by 0.3 for an early metal's d and 0.7 for a metal's p."}, "notes": ["Our DFT code projects the states on free atoms' orbitals, made orthogonal by Löwdin's method, and our own script averages over energy, so counts and shares are approximate.", "A shell's centre is the mean energy of the middle 80% of its filled states, over all its element's atoms, and its marks are the means around their 10% and 90% points. Its count includes its share of the bonds, so a formally empty shell has one too.", "In our tests against measurement (in arXiv:1505.05245 and arXiv:2007.11150), r²SCAN put the d states of Zn and Cd 1.6 to 3.2 eV too high.", "Energies are from the Fermi level, and states are counted down to −12 eV, or −17 for Zn 3d. A shell may have gaps between its marks, so its centre is a mean and needn't be a level. Weight in a distant band can pull a mark far out, and the centre too.", "Densities of states are of both spins, and are converged to about 5%, except beside narrow peaks and in dips. Those at the Fermi level are averaged over about 0.1 eV, so beside a steep edge they take in its tail."], "caution": "Some of these results are doubtful; see the notes after them.", "values": {"filled_shells": {"Pd 4d": {"electrons_per_atom": 9.6, "centre_eV": -3.1, "lower_mark_eV": -4.6, "upper_mark_eV": -2.0}, "Ag 4d": {"electrons_per_atom": 9.9, "centre_eV": -5.77, "lower_mark_eV": -6.4, "upper_mark_eV": -4.4}, "Zn 3d": {"electrons_per_atom": 10.0, "centre_eV": -7.51, "lower_mark_eV": -7.7, "upper_mark_eV": -7.2}}, "states_at_the_fermi_level_per_eV_per_atom": 0.31, "mean_states_per_eV_per_atom_in_ranges_from_the_fermi_level": {"−1.5 to 0 eV": 0.3, "−0.3 to 0 eV": 0.27, "0 to 0.3 eV": 0.34, "0 to 1.5 eV": 0.28}, "shares_at_the_fermi_level_percent": {"Pd 4d": 17, "Ag 4d": 1, "the rest": 81}, "states_at_the_fermi_level_per_eV_per_atom_of_its_element": {"Pd 4d": 0.16, "Ag 4d": 0.042, "Zn 3d": 0.005}}, "structure": {"cell": {"a": 7.515, "c": 2.881}, "sites": [["Mg", "3f", 0.3002, 0, 0], ["Pd", "3g", 0.6183, 0, 0.5], ["Ag", "1b", 0, 0, 0.5], ["Zn", "2c", "1/3", "2/3", 0]], "relaxed_in": "r²SCAN", "starting_structure": "a calculated one from the Alexandria database"}, "ground_state": {"method": "r²SCAN", "program": "our DFT code", "energy_above_hull_meV_per_atom": 104, "magnetic_order": "none"}, "notes_on_the_results": {"notes": ["Within 1.5 eV of the Fermi level the density of states, per eV and atom and averaged over about 0.1 eV, is highest (0.35) at +0.25 eV. Within 1.5 eV of the Fermi level it is lowest (0.23) at +1.40 eV.", "The rest of the states lies in shells that aren't named, such as most elements' outer s, or in no orbital, as between the atoms. At the Fermi level it is so large that the named shells are a poor description. Most metals' empty p shells aren't projected on, so their neighbours' counts and shares take in part of that weight."]}, "run_times": {"this_property": ["Our DFT code, r²SCAN single point with density of states (9 atoms, 432 k-points, 2,300-point k-mesh for the density of states): 80 s on 4 vCPUs (Intel Xeon)."]}}